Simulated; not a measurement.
{"formula": "ZrNb3B4", "space_group": "Pmm2", "property": "electric field gradients and quadrupole couplings", "method": {"name": "r²SCAN", "program": "dft", "known_error": "In our tests on 74 crystals, 83 quadrupole couplings of various elements lay typically 10% from the measured ones, and within 25% four times in five, though small ones can be far off."}, "notes": ["The gradients are for atoms at rest. Vzz is the tensor's principal value of largest size. A coupling is the size of eQVzz/h, for the isotope's tabulated quadrupole moment Q (Stone, IAEA, INDC(NDS)-0833, 2021). A site's number counts its element's sites in the structure's order."], "caution": "Some of these results are doubtful; see the notes after them.", "values": {"sites": {"Zr": {"Vzz_1e21_V_per_m2": -1.78, "asymmetry": 0.37, "isotope": "91Zr", "quadrupole_coupling_size_MHz": 7.56, "highest_NQR_line_MHz": 2.21}, "Nb1": {"Vzz_1e21_V_per_m2": 3.75, "asymmetry": 0.23, "isotope": "93Nb", "quadrupole_coupling_size_MHz": 29.0, "highest_NQR_line_MHz": 4.81}, "Nb2": {"Vzz_1e21_V_per_m2": 3.85, "asymmetry": 0.01, "isotope": "93Nb", "quadrupole_coupling_size_MHz": 29.8, "highest_NQR_line_MHz": 4.96}, "Nb3": {"Vzz_1e21_V_per_m2": -4.92, "asymmetry": 0.39, "isotope": "93Nb", "quadrupole_coupling_size_MHz": 38.1, "highest_NQR_line_MHz": 6.27}, "B1": {"Vzz_1e21_V_per_m2": 0.27, "asymmetry": 0.89, "Vzz_axis": "along a", "isotope": "11B", "quadrupole_coupling_size_MHz": 0.269, "highest_NQR_line_MHz": 0.151}, "B2": {"Vzz_1e21_V_per_m2": 0.19, "asymmetry": 0.58, "Vzz_axis": "along a", "isotope": "11B", "quadrupole_coupling_size_MHz": 0.188, "highest_NQR_line_MHz": 0.099}, "B3": {"Vzz_1e21_V_per_m2": 0.27, "asymmetry": 0.73, "Vzz_axis": "along a", "isotope": "11B", "quadrupole_coupling_size_MHz": 0.265, "highest_NQR_line_MHz": 0.144}, "B4": {"Vzz_1e21_V_per_m2": -0.38, "asymmetry": 0.06, "Vzz_axis": "along b", "isotope": "11B", "quadrupole_coupling_size_MHz": 0.371, "highest_NQR_line_MHz": 0.186}}}, "structure": {"cell": {"a": 3.183, "b": 3.341, "c": 8.965}, "sites": [["Zr", "1a", 0, 0, 0], ["Nb", "1b", 0, 0.5, 0.4984], ["Nb", "1c", 0.5, 0, 0.7034], ["Nb", "1d", 0.5, 0.5, 0.217], ["B", "1a", 0, 0, 0.3001], ["B", "1b", 0, 0.5, 0.7882], ["B", "1c", 0.5, 0, 0.4132], ["B", "1d", 0.5, 0.5, 0.8958]], "relaxed_in": "r²SCAN", "starting_structure": "a guess, made by putting other elements into a structure that a learned potential had relaxed, and scaling its cell"}, "ground_state": {"method": "r²SCAN", "program": "dft", "energy_above_hull_meV_per_atom": 27, "magnetic_order": "none"}, "notes_on_the_results": {"notes": ["By Löwdin's projections, B1's p orbital along the axis of Vzz holds 0.81 electrons, and the two across it 0.91 each on average; B3's p orbital along the axis of Vzz holds 0.80 electrons, and the two across it 0.90 each on average; B4's p orbital along the axis of Vzz holds 0.93 electrons, and the two across it 0.86 each on average. These counts move charge from anions to cations, so they compare only between sites with like neighbours, and to about 0.03 electron. In our tests an imbalance of under 0.2 electron followed the gradient poorly.", "At Zr, Nb1, Nb2 and Nb3, a coarser mesh of k-points may change the gradient by up to a quarter, or by 0.04 × 10²¹ V/m² where it is small.", "Where the asymmetry is near 1, Vzz's sign and axis say little."]}, "run_times": {"this_property": ["r²SCAN single point with electric field gradients, 2 runs (8 atoms): 13 s (1,820 k-points) and 19 s (4,104 k-points) on 16 vCPUs (AMD EPYC).", "r²SCAN single point (8 atoms, 880 k-points): 28 s on 4 vCPUs (AMD EPYC).", "Together these used 10 vCPU-minutes."]}}